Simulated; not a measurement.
{"formula": "Ba3P2Se8", "space_group": "P2_1/c", "property": "point defect", "of": {"defect": "Na on Ba's site", "site": ["Ba", "4e", 0.4231, 0.516, 0.3271]}, "method": {"name": "r²SCAN+rVV10 supercell at one k-point, searched from several starting structures in PBEsol, corrected for its size, and set against HSE06's band edges", "program": "VASP 6.6.1, with our DFT code for the band edges and the permittivity, and pydefect 0.10.1 for the correction", "known_error": "Twenty-four acceptors' levels were 0.26 eV from measured ones on average, and mostly too deep, and localised holes were up to 0.8 eV too deep; formation energies were 0.5 eV off for Schottky and Frenkel pairs, nearly all in halides, and a like calculation of neutral oxygen vacancies was 0.8 eV off."}, "notes": ["Charges from +1 to −1 were calculated, in a supercell of 104 atoms whose images lie 13.8 Å apart. There, at one mean-value k-point, away from Γ, VASP relaxed 13 defect structures with PBEsol, and then, with r²SCAN+rVV10, the best at each charge that the defect held. A relaxation stops, often at its first step in the second functional, once it is predicted to gain under 4 meV more in the first or 8 meV in the second, and that gain is counted. One that runs out of steps may have up to 50 meV left. The size correction (after Kumagai and Oba) uses a static permittivity of 11.2 to 13.6 by axis. Of three sites it is on the one that is lowest at a charge of −1, by 0.11 and 0.15 eV in PBEsol. Its other charges were started only there, and on another site its levels may differ.", "The remaining notes are on the crystal's structure and ground state.", "The gap in r²SCAN+rVV10 is typically 20 to 30% too narrow, by our tests."], "caution": "Some of these results are doubtful; see the notes after them.", "structure": {"cell": {"a": 18.019, "b": 6.888, "c": 12.241, "beta": 89.69}, "sites": [["Ba", "4e", 0.0783, 0.0083, 0.1478], ["Ba", "4e", 0.2545, 0.0682, 0.4719], ["Ba", "4e", 0.4231, 0.516, 0.3271], ["P", "4e", 0.1389, 0.5459, 0.3326], ["P", "4e", 0.3619, 0.0206, 0.1673], ["Se", "4e", 0.0695, 0.716, 0.8975], ["Se", "4e", 0.0908, 0.2309, 0.8927], ["Se", "4e", 0.1248, 0.5472, 0.1537], ["Se", "4e", 0.2486, 0.5856, 0.409], ["Se", "4e", 0.2513, 0.1429, 0.2005], ["Se", "4e", 0.3781, 0.7345, 0.0913], ["Se", "4e", 0.4199, 0.0098, 0.326], ["Se", "4e", 0.421, 0.2345, 0.0646]], "relaxed_in": "r²SCAN+rVV10", "starting_structure": "a calculated one from the Materials Project"}, "values": {"host_band_gap_eV": 2.04, "stable_charges": [1, 0, -1], "transition_levels": [{"charges": "+1/0", "above_valence_band_eV": null, "below_conduction_band_eV": null}, {"charges": "0/-1", "above_valence_band_eV": 0.36, "below_conduction_band_eV": 1.67, "kind": "hole localised at the defect"}], "formation_energy_with_fermi_level_at_valence_band_top_eV": {"+1": 0.8, "0": 0.92, "-1": 1.28}, "formation_energy_with_fermi_level_in_mid_gap_eV": 0.26, "growth_for_these_energies": {"favours_the_defect": "most", "chemical_potentials_from_elements_at_0_K_eV": {"Na": -1.89, "Ba": -4.65}, "in_equilibrium_with": ["the phases into which the crystal would decompose, in its place", "solid BaSe from the Materials Project", "solid BaSe₃ from the Materials Project", "solid Ba₂P₂Se₆ from the Materials Project", "solid Na₃PSe₄ from the Materials Project"]}, "unpaired_electrons": {"+1": 0, "0": 1, "-1": 0}, "capture_of_a_carrier": {"charge_before": 0, "captures": "electron", "zero_phonon_line_eV": 1.67, "relaxation_energy_eV": 0.82, "mean_phonon_energy_meV": 23, "huang_rhys_factor": 35.1, "classical_barrier_to_nonradiative_capture_eV": 0.22, "emission_peak_if_radiative_eV": 0.85, "emission_width_at_300_K_eV": 0.5}}, "ground_state": {"method": "r²SCAN+rVV10", "program": "our DFT code", "energy_above_hull_meV_per_atom": 7, "magnetic_order": "none"}, "notes_on_the_results": {"notes": ["Aligned by the mean electrostatic potential, HSE06's valence-band top lies 0.31 eV below r²SCAN+rVV10's, and its conduction-band bottom 0.25 eV above r²SCAN+rVV10's, whose gap is 1.48 eV with the supercell's settings. Unless it is said below, a deep level stays put while those edges move, so its depth changes by that edge's shift.", "The level (+1/0) isn't settled, since if the localised hole comes out too deep, it comes out too near the valence band. The crossing (+1/−1) doesn't depend on that, and lies 0.24 eV above the valence-band top. At the level (0/−1) the hole is localised on a pair of Se that were 3.90 Å apart. Its energy is taken from the orbital that it empties, in the distorted cell with that orbital filled, since r²SCAN would spread it out, and moves with the valence-band top from r²SCAN to HSE06.", "At a charge of −1, it has 7 Se at 3.12 to 3.60 Å and 1 P at 4.03 Å, where Ba had 9 Se at 3.33 to 3.75 Å and 1 P at 3.88 Å (of which 2 Se are now 3.82 to 4.42 Å away), and lies 0.4 Å off the site. At a charge of +1, it has 8 Se at 2.95 to 3.68 Å and 1 P at 3.58 Å, where Ba had 9 Se at 3.33 to 3.75 Å and 1 P at 3.88 Å (of which 1 Se is now 4.13 Å away), and lies 0.6 Å off the site, and 2 Se atoms have moved 1.4 to 1.5 Å off their sites, and two Se have formed a bond of 2.61 Å. At a charge of 0 the defect has the localised hole. It is shared by two Se, which close from 3.90 to 3.22 Å and hold 47% and 31% of its orbital.", "These energies put the crystal 7 meV per atom above its competing phases of other formulas, which is within the functional's error, so it is taken as level with them, which narrows the chemical potentials' range or fixes them.", "At a charge of 0 the defect can capture an electron from the conduction-band bottom, which frees 1.67 eV. The atoms then move, by 9.9 amu^½ Å in mass-weighted distance, and give 0.82 eV to phonons, so the emission peaks at 0.85 eV. Of that relaxation, 0.12 eV is the correction for the cell's size, mostly for the ions' polarisation beyond it. The motion and its forces are only those within the cell. By the forces that set off that motion, the phonons' mean energy is 23 meV, and so the Huang–Rhys factor is 35. That makes the band 0.33 eV wide at half its height in the cold, and 0.50 eV at 300 K. The two states' parabolas cross 0.22 eV up, which is the classical barrier to capture without light. Any error in HSE06's gap passes into these energies. Stiff modes rule the phonons' mean energy, so the Huang–Rhys factor is a lower bound. In our tests in GaN, this method's emission peaks were 0.15 to 0.9 eV too low.", "These numbers aren't settled, and are only for information. Counted from the valence-band top, the runs put the level (+1/0) at 0.12 eV.", "With the Fermi level less than 0.75 eV below the conduction-band bottom its energy is below zero, so it would form until it had pushed the Fermi level back.", "The charge 0 is stable by only 0.12 eV, which is within this method's error, so it may not be stable at all. This Na has no valence electron left to give once the defect's charge is −1, so at +1 the further holes are on the host's atoms. Only the nearest neighbours are listed, so longer bonds may be left out.", "The remaining notes are on the crystal's structure and ground state.", "Learned potentials relaxed some other structures of this formula and put them higher, and DFT didn't calculate them, so one may still be lower."]}, "run_times": {"this_property": ["Our DFT code, r²SCAN single point, 2 runs (52 atoms): 12 s (8 k-points) and 31 s (30 k-points) on 16 vCPUs (AMD EPYC).", "Our DFT code, r²SCAN single point with band energies, 3 runs (52 atoms): from 19 s (8 k-points, bands at 5 k-points) to 51 s (8 k-points, bands at 32 k-points) on 16 vCPUs (AMD EPYC), summing to 1.7 min.", "Our DFT code, HSE06 single point (52 atoms, 4 k-points): 7.3 min on 32 vCPUs (AMD EPYC).", "Our DFT code, r²SCAN DFPT Γ-point phonons, permittivity and Born charges with their ground state (52 atoms, 12 k-points, further k-points of its own for the field's response): 15 min on 16 vCPUs (AMD EPYC).", "pydefect, finite-size charge corrections, 29 runs: 2 to 5 s each on 4 vCPUs, summing to 88 s.", "Its runs, timed or not, include those on the perfect crystal, and any on an element, but not those behind its hull of competing phases."]}}